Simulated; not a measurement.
{"formula": "Ca4IrCu", "space_group": "C2/c", "property": "electric field gradients and quadrupole couplings", "method": {"name": "r²SCAN", "program": "dft", "known_error": "These runs use's own PAW data, which differ from the ground state's."}, "notes": ["The gradients are for atoms at rest. Vzz is the tensor's principal value of largest size. A coupling is the size of eQVzz/h, for the isotope's tabulated quadrupole moment Q (Stone, IAEA, INDC(NDS)-0833, 2021). A site's number counts its element's sites in the structure's order.", "Spin–orbit coupling is left out, which can move the gradients at and beside Ir. In our tests it moved some heavy elements' by next to nothing, and Bi's in Bi₂Se₃ by over half."], "caution": "Some of these results are doubtful; see the notes after them.", "values": {"sites": {"Ca1": {"Vzz_1e21_V_per_m2": -2.06, "asymmetry": 0.16, "isotope": "43Ca", "quadrupole_coupling_size_MHz": 2.03, "highest_NQR_line_MHz": 0.433}, "Ca2": {"Vzz_1e21_V_per_m2": -2.52, "asymmetry": 0.82, "isotope": "43Ca", "quadrupole_coupling_size_MHz": 2.49, "highest_NQR_line_MHz": 0.495}, "Ir": {"Vzz_1e21_V_per_m2": -29.9, "asymmetry": 0.17, "Vzz_axis": "along c (towards a neighbouring Ir)", "isotope": "191Ir", "quadrupole_coupling_size_MHz": 590, "highest_NQR_line_MHz": 297}, "Cu": {"Vzz_1e21_V_per_m2": 2.24, "asymmetry": 0.26, "isotope": "63Cu", "quadrupole_coupling_size_MHz": 11.9, "highest_NQR_line_MHz": 6.03}}}, "structure": {"cell": {"a": 9.246, "b": 13.509, "c": 6.401, "beta": 123.16}, "sites": [["Ca", "8f", 0.1208, 0.1712, 0.0928], ["Ca", "8f", 0.2064, 0.439, 0.2729], ["Ir", "4e", 0, 0.001, 0.25], ["Cu", "4e", 0, 0.6381, 0.25]], "relaxed_in": "r²SCAN", "starting_structure": "a calculated one from the Alexandria database"}, "ground_state": {"method": "r²SCAN", "program": "dft", "energy_above_hull_meV_per_atom": 39, "magnetic_order": "none"}, "notes_on_the_results": {"notes": ["By Löwdin's projections in the DFT code, Ir's d orbitals hold 8.35 electrons, and dxy + dx²−y² − (dxz + dyz)/2 − dz² is +0.13, with z along the axis of Vzz. These counts move charge from anions to cations, so they compare only between sites with like neighbours, and to about 0.03 electron. A positive imbalance makes Vzz more positive, but uneven p orbitals, which aren't counted, often outweigh it.", "The gradient at Ir is less sure than the known error says.", "At Ca1, Ca2 and Cu, a coarser mesh of k-points may change the gradient by up to a quarter, or by 0.04 × 10²¹ V/m² where it is small.", "Where the asymmetry is near 1, Vzz's sign and axis say little."]}, "run_times": {"this_property": ["r²SCAN single point with electric field gradients (12 atoms, 588 k-points): 5.3 min on 4 vCPUs (Intel Xeon).", "r²SCAN single point with electric field gradients on a coarser k-mesh as a check (12 atoms, 288 k-points): 2.1 min on 4 vCPUs (Intel Xeon).", "r²SCAN single point (12 atoms, 288 k-points): 23 s on 16 vCPUs (AMD EPYC).", "Together these used 36 vCPU-minutes."]}}